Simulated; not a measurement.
{"formula": "CrRh6Cu", "space_group": "P4/mmm", "property": "magnetic ground state among collinear orders", "method": {"name": "r²SCAN", "program": "dft", "known_error": "On metals of V to Ni other than oxides and halides in our tests, it told rightly whether a magnet has a net moment or is an antiferromagnet in 82 of 96, made strong magnets' net moments 14% too large on average, and gave moments to 13 of 22 that have no magnetic order. Its competing phases and elements may have used any of our builds. Put on one zero, their energies agreed within 0.13 meV per atom in nine of ten, but about one magnetic run in fifty ended in another state."}, "notes": ["The moments are spins alone, and a site's is that within a sphere whose radius is about 0.4 of its atom's shortest bond.", "r²SCAN puts the magnetic metals Cr, Fe and Co too low in energy beside many of their compounds, so one that has been made can seem unstable, most of all where that element is among its competing phases.", "Plain r²SCAN's moments in the antiferromagnetic metals that we tested were about right where the measured ones are large, but 1 to 2 μB too high where those are about 2 μB or less. Plain r²SCAN also gives moments, small or large, to many metals that have no magnetic order."], "caution": "Some of these results are doubtful; see the notes after them.", "structure": {"cell": {"a": 3.768, "c": 7.544}, "sites": [["Cr", "1a", 0, 0, 0], ["Rh", "1c", 0.5, 0.5, 0], ["Rh", "1d", 0.5, 0.5, 0.5], ["Rh", "4i", 0, 0.5, 0.2475], ["Cu", "1b", 0, 0, 0.5]], "relaxed_in": "r²SCAN", "starting_structure": "a calculated one from the Alexandria database"}, "values": {"magnetic_order": "antiferromagnetic", "kind_of_order_is_decided_in_this_method": false, "net_moment_μB_per_formula_unit": 0.0, "site_moments_μB": {"Cr": [2.47, -2.47], "Cu": [0.09, -0.09]}, "list_of_orders": [{"order": "spins opposed in none of the Cr–Cr pairs at 3.77 Å and all at 7.54 Å", "energy_meV_per_magnetic_atom": -3.4}, {"order": "the ground state's order (spins opposed in all of the Cr–Cr pairs at 3.77 Å and none at 7.54 Å)", "energy_meV_per_magnetic_atom": -3.2}, {"order": "spins opposed in none of the Cr–Cr pairs at 3.77 Å and half at 7.54 Å", "energy_meV_per_magnetic_atom": -2.2}, {"order": "parallel spins", "energy_meV_per_magnetic_atom": 0}]}, "ground_state": {"method": "r²SCAN", "program": "dft", "energy_above_hull_meV_per_atom": 31}, "notes_on_the_results": {"notes": ["By their coarse meshes of k-points, the list's energies can be several meV off.", "The magnetic order is undecided, since the lowest states are too close to rank with confidence. One of them has a net moment of 1.0 μB per formula unit, and the values are for another. Spins are opposed in all of the Cr–Cr pairs at 3.77 Å and in none at 5.33 Å. The spins form alternating (110) layers, 2.7 Å apart.", "This is the lowest state found from nine collinear starts. The list's distances and energies, per Cr, are from rougher runs with fewer k-points, on the structure relaxed from parallel spins. With the full k-points, and relaxed only where that promised a gain, this state lies 1.7 meV per Cr below parallel spins. Relaxing this order promised next to no gain, so its structure is the one to which the parallel start relaxed. The order that is lowest in the list has no final run to set against this one, so the pattern of the opposed spins is in doubt. The list leaves out further states, from +10.9 up."]}}